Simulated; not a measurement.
{"formula": "Zr3Ag2Zn4", "space_group": "P-3m1", "property": "relaxed structure and formation energy", "method": {"name": "r²SCAN", "program": "dft", "known_error": "On alloys and other crystals with few anions or none in our tests, it missed measured formation enthalpies by 0.05 eV per atom and volumes by 1.5% on average. Its competing phases and elements may have used any of our builds. Put on one zero, their energies agreed within 0.13 meV per atom in nine of ten, but about one magnetic run in fifty ended in another state."}, "notes": ["A learned potential took the relaxation's first steps, and DFT finished it. No distortion of lower symmetry was looked for, except any that an order of spins or orbitals brings, so the crystal may be unstable against one.", "The hull is built from a list of measured and predicted phases of these elements, in the same method. Most of those were relaxed by a learned potential and then loosely by DFT, which in a few left the potential's cell as it was.", "In our tests the cohesive energies of 22 transition metals missed by 0.4 eV per atom on average, and a compound carries its elements' errors in proportion.", "The states at the Fermi level are averaged over about 0.1 eV.", "A label such as Zr1 counts that element's sites, in the structure's order.", "The formation energy is relative to ω-Zr (lower in r²SCAN than its usual form), fcc Ag and hcp Zn.", "Our list of phases has no other structure of this formula, so none was compared."], "structure": {"cell": {"a": 4.618, "c": 8.533}, "sites": [["Zr", "1a", 0, 0, 0], ["Zr", "2d", "1/3", "2/3", 0.2319], ["Ag", "2d", "1/3", "2/3", 0.5748], ["Zn", "2c", 0, 0, 0.3505], ["Zn", "2d", "1/3", "2/3", 0.891]], "relaxed_in": "r²SCAN", "before_relaxation": {"source": "a calculated one from the Alexandria database", "space_group": "P-3m1", "cell": {"a": 4.658, "c": 8.6}, "sites": [["Zr", "1a", 0, 0, 0], ["Zr", "2d", "1/3", "2/3", 0.2299], ["Ag", "2d", "1/3", "2/3", 0.5744], ["Zn", "2c", 0, 0, 0.3482], ["Zn", "2d", "1/3", "2/3", 0.8909]]}}, "values": {"formation_energy_eV_per_atom": -0.177, "energy_above_hull_meV_per_atom": 100, "cohesive_energy_eV_per_atom": 3.37, "band_gap_eV": 0.0, "states_at_fermi_level_per_eV_per_atom": 0.32, "unenhanced_sommerfeld_coefficient_mJ_per_K2_per_mol_of_atoms": 0.76, "density_g_per_cm3": 7.91, "volume_Å3_per_atom": 17.51, "magnetic_order": "none", "dimensions_of_bonding": 3, "is_polar": false, "nearest_neighbours_Å": {"Zn–Zn": 2.55, "Ag–Zn": 2.7, "Zr–Zn": 2.82}, "neighbours": {"Zr1": "8 Zn (6 at 2.82 and 2 at 2.99 Å) and 6 Zr at 3.32 Å", "Zr2": "7 Zn (3 at 2.85, 3 at 2.86 and 1 at 2.91 Å), 4 Ag (1 at 2.93 and 3 at 3.14 Å) and 3 Zr at 3.32 Å", "Ag": "4 Zn (1 at 2.70 and 3 at 2.74 Å), 4 Zr (1 at 2.93 and 3 at 3.14 Å) and 3 Ag at 2.96 Å", "Zn1": "1 Zn at 2.55 Å, 3 Ag at 2.74 Å and 4 Zr (3 at 2.85 and 1 at 2.99 Å)", "Zn2": "1 Ag at 2.70 Å, 7 Zr (3 at 2.82, 3 at 2.86 and 1 at 2.91 Å) and 3 Zn at 3.25 Å"}, "lowest_mixture_of_other_formulas": [{"formula": "ZrZn2", "space_group": "Fd-3m", "share_of_atoms": 0.667, "formation_energy_eV_per_atom": -0.374, "structure_is_from": "the Materials Project"}, {"formula": "ZrAg", "space_group": "P4/nmm", "share_of_atoms": 0.222, "formation_energy_eV_per_atom": -0.123, "structure_is_from": "the Materials Project"}, {"formula": "Ag", "share_of_atoms": 0.111}], "energy_above_that_mixture_meV_per_atom": 100}, "notes_on_the_results": {"notes": ["No lower state came from starting with parallel or opposed spins."]}, "run_times": {"relaxation_and_ground_state": ["The learned potential PET-MAD, first guess at the structure, which DFT may not use (9 atoms): 11 s on 4 vCPUs (AMD EPYC).", "r²SCAN single point, 9 runs (9 atoms): from 7 s (243 k-points, light settings) to 19 s (75 k-points, spin-polarised) on 4 vCPUs, summing to 2.1 min.", "r²SCAN single point, 3 runs (18 atoms, 128 k-points, spin-polarised, light settings): 11 to 19 s each on 16 vCPUs, summing to 41 s.", "r²SCAN relaxation (9 atoms, 288 k-points, 5 steps): 10 s on 16 vCPUs (AMD EPYC).", "r²SCAN single point with band energies (9 atoms, 375 k-points, bands at 178 k-points): 11 s on 16 vCPUs (Intel Xeon).", "Together these used 26 vCPU-minutes."]}}